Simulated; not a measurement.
{"formula": "K2MoCl6", "space_group": "C2/m", "property": "band gap and magnetic moments under pressure", "method": {"name": "r²SCAN+U+rVV10 (U = 2.7 eV on Mo), from cells of slightly less and more volume with the shape and atoms relaxed, at 0 K", "program": "dft", "known_error": "In our tests of r²SCAN on nine mostly stiff crystals without moments, the gap's dE/d ln V was on average 1.0 eV from the measured one and its dE/dP 7 meV per GPa, though a soft crystal's error per GPa can be many times that, and those tests say nothing of a magnet's slopes."}, "notes": ["The remaining notes are on the crystal's structure and ground state.", "A real form can lie above another if it is made at high pressure or temperature. DFT can also misrank two forms, as r²SCAN puts rutile above anatase, and hcp Co above bcc.", "r²SCAN+U+rVV10 can choose the wrong magnetic order, or give one to a crystal that really has none.", "With a U, an order of the d orbitals can distort a crystal far more than it really does."], "caution": "Some of these results are doubtful; see the notes after them.", "values": {"gap_slope_with_pressure_meV_per_GPa": null, "gap_slope_with_log_volume_eV": null, "least_direct_gap_slope_with_log_volume_eV": null, "log_moment_slope_with_log_volume": null, "hydrostatic_bulk_modulus_GPa": null}, "structure": {"cell": {"a": 11.759, "b": 6.939, "c": 7.168, "beta": 126.97}, "sites": [["K", "4i", 0.2475, 0, 0.7406], ["Mo", "2a", 0, 0, 0], ["Cl", "4i", 0.2496, 0, 0.2985], ["Cl", "8j", 0.0284, 0.2428, 0.7917]], "relaxed_in": "r²SCAN+U+rVV10 (U = 2.7 eV on Mo)", "starting_structure": "a measured one from the Crystallography Open Database"}, "ground_state": {"method": "r²SCAN+U+rVV10", "program": "dft", "energy_above_hull_meV_per_atom": 8, "band_gap_eV": 1.2, "magnetic_order": "antiferromagnetic"}, "notes_on_the_results": {"notes": ["Under pressure the cell has a strain that costs next to nothing, so no slope is given.", "Its elastic constants didn't settle whether the structure is mechanically stable, and these results are for it with its symmetry kept.", "The remaining notes are on the crystal's structure and ground state.", "The crystal's relaxation began in space group Fm-3m with 9 atoms in the primitive cell, and didn't keep that symmetry.", "The crystal lies 8 meV per atom above another structure of this formula, one from our own calculations in space group I4/m.", "The gap in r²SCAN+U+rVV10 may be too narrow, but a U on Mo or W can also open a gap in a crystal that is really a metal."]}, "run_times": {"this_property": ["r²SCAN+U+rVV10 relaxation in a fixed cell, 7 runs (18 atoms, 90 k-points, spin-polarised): from 2.3 min (7 steps) to 9.1 min (23 steps) on 16 vCPUs (AMD EPYC), summing to 27 min."]}}